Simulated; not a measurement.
{"film": "amorphous InGaZnO₄", "defect": "an oxygen vacancy", "method": "Plane-wave PAW DFT in VASP 6.6.1, with the potentials In_d, Ga_d_GW, Zn, O and H, at 450 eV, in a periodic amorphous cell of about 72 metal atoms, made self-consistent at the one k-point (¼, ¼, ¼). Each run begins with a rough one in PBEsol, which in a charged cell gives a BRMIX warning, as it starts from neutral atoms. Every run is a single point at a structure that r²SCAN relaxed in our DFT code, in a cell that a learned potential had quenched. A defect's structure is a minimum from a search about one site. It needn't be the lowest there, nor its charge the stable one. The cell has one defect for about 100 O, and a uniform background cancels any charge. Its O are matched to the perfect film's by the least movement, which also names any vacant site, and a distance from the defect is from the nearest of that site and its H. The O K edge is the absorption of X-rays by one O's 1s electron, in the dipole approximation, as the mean of three polarisations. The cell is made self-consistent, without spin, with a whole 1s electron or half of one taken from that O and from the cell, in the meta-GGA r²SCAN or LAK. With that density held, the empty levels are found at four special k-points. A line's energy is its level, plus the cost in total energy of the whole hole in the same functional, plus one constant for each method, which puts crystalline ZnO's highest peak at 537.6 eV, the median of seven published spectra, which span 1.1 eV. Lines are Gaussians, 1 eV wide at half height, and there are no vibrations or excitations of a second electron. Everything is for 528 to 548 eV. The edge is where the cross-section first reaches 0.25 Mb, the mean energy is weighted by it, and a peak is a maximum that stands out by 3% of the highest. An initial-state shift is the depth of r²SCAN's 1s level with no hole, less the mean in the perfect cell. For that, the levels of the half of the atoms that lie furthest from the defect are aligned with the perfect cell's. The O is the hydroxyl's, or at a vacancy the one within 4 Å whose level the vacancy changes most, up or down. It's compared with the O at the same site of the perfect film. A film's spectrum would be the mean over all its O. In, Ga and Zn count as bonded to O within 2.65, 2.35 and 2.5 Å, and to H within 2.45, 2.2 and 2.25, and H to O within 1.3.", "film's_making": "The film is modelled by 8 cubic, periodic and stoichiometric cells of 168 atoms, with no surface and no hydrogen of their own. A learned potential cooled each from a melt, at 10 K/ps from 1,900 to 700 K, at no pressure. r²SCAN relaxed the cells to zero pressure, though a cube keeps a shear stress of about 1 GPa, and aged them: it put a vacancy (neutral, and +2) or a proton at each O, or a hydride beside each metal atom, relaxed, undid that and relaxed again, and kept any form that was over 0.04 eV lower with no O–O or metal–metal bond. A wider search can still find lower ones. A sputtered or ALD film isn't made so, and its structure may differ.", "known_errors": "At three sites in r²SCAN with a whole hole, a 3×3×3 mesh in place of the four k-points changed the cross-section by 1% on average, and moved the edge and peaks by at most 0.1 eV, though a faint peak can come or go. No larger cell was tried, and no second code has repeated a spectrum.", "lab_check": "Six measured peaks of crystalline β-Ga₂O₃, In₂O₃ and Mg(OH)₂ were compared with our nearest ones. On the scale that we had fixed beforehand, from the highest peaks of ZnO and MgO, r²SCAN's with a whole hole were 1.0 eV off on average, or 30% of the peaks' spacing, which misses our bar of 15%. That matched different peaks of MgO, so after seeing the spectra we set the scale here on ZnO alone. On it the miss is 0.5 eV (15%) with a whole hole in either functional, which is no fresh test. Half a hole does as well on the oxides, but gives no separate first peak in the hydroxide. The heights weren't checked, and we found no measured spectrum of a film like these or of a defect.", "series": "O K edges: oxygen vacancies in amorphous InGaZnO₄", "cell": {"name": "cell 5, site 80", "atoms_with_no_defect": "In24 Ga24 Zn24 O96", "side_Å": 12.84, "film's_density_g/cm³": 5.84}, "charge": "0", "metals_about_the_vacant_site_in_the_perfect_film": "InZn3", "atoms_within_4_Å_of_the_defect_or_described_below,_by_their_numbers_in_this_cell,_xyz_in_Å": "the vacant site: 0.00 0.00 0.00; In 21: -0.30 -1.24 -0.77; Zn 69: -0.27 1.33 -1.42; Zn 71: -1.13 0.81 1.57; Zn 58: 2.11 -0.10 0.76; O 112: 0.96 1.02 1.95; O 152: 1.79 -1.54 -0.56; O 162: -0.79 -0.21 -2.63; O 85: -2.75 0.87 0.45; O 137: -0.88 -3.25 -0.69; O 150: 1.12 2.40 -2.21; O 79: -1.91 -0.52 2.89; O 83: -1.69 2.52 -1.99; O 105: 3.59 0.50 -0.53; O 81: 0.35 3.69 0.45; Ga 40: 1.14 0.30 3.69; Zn 64: 1.42 3.10 1.96; In 23: 3.13 -0.97 -2.17; O 165: 3.28 -1.37 1.73", "O": "atom 112", "is": "the most changed O within 4 Å", "neighbours_(and_how_many_O_each_metal_has)": "Ga at 1.89 Å (4 O), Zn at 2.00 Å (4 O), Zn at 2.12 Å (4 O), Zn at 2.13 Å (4 O)", "from_the_defect_Å": 2.41, "in_the_perfect_film": "Ga at 1.84 Å (4 O), Zn at 2.00 Å (4 O), Zn at 2.10 Å (5 O), Zn at 2.22 Å (5 O)", "moved_from_there_Å": 0.22, "initial-state_shift_in_r²SCAN_eV": 0.91, "of_which_the_change_from_the_perfect_film_eV": 0.85, "absorption_in_the_perfect_film": {"cross-section_in_Mb_at_every_0.5_eV_from_528_eV": {"r²SCAN, whole hole": "0.00 0.00 0.00 0.00 0.00 0.00 0.02 0.07 0.16 0.29 0.44 0.70 1.10 1.39 1.32 1.13 0.92 0.85 0.82 0.69 0.61 0.63 0.58 0.52 0.47 0.40 0.42 0.49 0.52 0.48 0.41 0.38 0.38 0.36 0.36 0.39 0.40 0.38 0.34 0.29 0.29", "r²SCAN, half a hole": "0.00 0.00 0.00 0.00 0.00 0.02 0.06 0.11 0.19 0.27 0.38 0.58 0.87 1.15 1.32 1.29 1.17 1.14 1.04 0.85 0.83 0.86 0.82 0.73 0.60 0.51 0.55 0.63 0.64 0.58 0.53 0.49 0.45 0.43 0.45 0.47 0.47 0.42 0.37 0.34 0.32", "LAK, whole hole": "0.00 0.00 0.00 0.00 0.00 0.01 0.03 0.08 0.18 0.31 0.48 0.77 1.17 1.34 1.20 1.03 0.87 0.83 0.78 0.65 0.58 0.60 0.56 0.51 0.46 0.39 0.41 0.48 0.50 0.46 0.40 0.38 0.37 0.35 0.36 0.39 0.38 0.36 0.32 0.28 0.28"}, "peaks_in_eV_(and_Mb)": {"r²SCAN, whole hole": "534.6 (1.40), 541.9 (0.52), 545.8 (0.40)", "r²SCAN, half a hole": "535.2 (1.34), 538.4 (0.86), 541.7 (0.65), 545.7 (0.48)", "LAK, whole hole": "534.4 (1.34), 541.8 (0.50), 545.6 (0.39)"}, "edge_eV": {"r²SCAN, whole hole": 532.36, "r²SCAN, half a hole": 532.38, "LAK, whole hole": 532.28}, "mean_energy_eV": {"r²SCAN, whole hole": 538.53, "r²SCAN, half a hole": 538.84, "LAK, whole hole": 538.47}}, "absorption_with_the_defect": {"cross-section_in_Mb_at_every_0.5_eV_from_528_eV": {"r²SCAN, whole hole": "0.00 0.00 0.00 0.00 0.00 0.00 0.01 0.06 0.17 0.32 0.52 0.79 1.08 1.40 1.44 1.28 1.10 0.93 0.84 0.78 0.63 0.53 0.56 0.51 0.40 0.32 0.26 0.24 0.27 0.32 0.34 0.34 0.37 0.43 0.46 0.44 0.41 0.41 0.40 0.38 0.33", "r²SCAN, half a hole": "0.00 0.00 0.00 0.00 0.00 0.01 0.05 0.12 0.21 0.33 0.50 0.68 0.95 1.20 1.37 1.45 1.41 1.30 1.19 1.01 0.82 0.82 0.84 0.70 0.53 0.41 0.33 0.32 0.37 0.39 0.38 0.42 0.47 0.50 0.50 0.48 0.49 0.49 0.45 0.39 0.34", "LAK, whole hole": "0.00 0.00 0.00 0.00 0.00 0.00 0.02 0.08 0.20 0.35 0.56 0.83 1.11 1.36 1.34 1.20 1.03 0.89 0.82 0.73 0.58 0.51 0.54 0.49 0.38 0.31 0.25 0.23 0.27 0.32 0.33 0.32 0.37 0.42 0.44 0.42 0.40 0.40 0.39 0.36 0.32"}, "peaks_in_eV_(and_Mb)": {"r²SCAN, whole hole": "534.8 (1.46), 545.0 (0.46)", "r²SCAN, half a hole": "535.6 (1.45), 538.8 (0.85), 544.8 (0.51)", "LAK, whole hole": "534.7 (1.38), 545.0 (0.44)"}, "edge_eV": {"r²SCAN, whole hole": 532.27, "r²SCAN, half a hole": 532.19, "LAK, whole hole": 532.17}, "mean_energy_eV": {"r²SCAN, whole hole": 538.39, "r²SCAN, half a hole": 538.58, "LAK, whole hole": 538.33}}, "change_from_the_perfect_film_eV": {"edge": {"r²SCAN, whole hole": -0.09, "r²SCAN, half a hole": -0.19, "LAK, whole hole": -0.11}, "mean energy": {"r²SCAN, whole hole": -0.15, "r²SCAN, half a hole": -0.26, "LAK, whole hole": -0.14}}, "run_times": ["r²SCAN ground state, with core levels and field gradients, in VASP, 2 runs (167 to 168 atoms): 502 to 1,411 s each on 16 vCPUs (AMD EPYC, Intel Xeon).", "r²SCAN single point with a core hole, and its absorption at that density, in VASP, 2 runs (167 to 168 atoms): 1,429 to 2,893 s each on 16 vCPUs (AMD EPYC, Intel Xeon).", "r²SCAN single point with half a core hole, and its absorption at that density, in VASP, 2 runs (167 to 168 atoms): 2,219 to 2,941 s each on 16 vCPUs (AMD EPYC).", "LAK single point with a core hole, and its absorption at that density, in VASP, 2 runs (167 to 168 atoms): 1,961 to 2,783 s each on 16 vCPUs (AMD EPYC, Intel Xeon).", "LAK ground state, with core levels and field gradients, in VASP, 2 runs (167 to 168 atoms): 606 to 817 s each on 16 vCPUs (AMD EPYC)."]}